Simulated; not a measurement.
{"formula": "La2Rh3PdIn2", "space_group": "P3m1", "property": "electric field gradients and quadrupole couplings", "method": {"name": "r²SCAN", "program": "our DFT code", "known_error": "In our tests on 74 crystals, 83 quadrupole couplings of various elements lay typically 10% from the measured ones, and within 25% four times in five, though small ones can be far off."}, "notes": ["The gradients are for atoms at rest. Vzz is the tensor's principal value of largest size. A coupling is the size of eQVzz/h, for the isotope's tabulated quadrupole moment Q (Stone, IAEA, INDC(NDS)-0833, 2021). A site's number counts its element's sites in the structure's order.", "Spin–orbit coupling is left out, which can move the gradients at and beside In. In our tests it moved some heavy elements' by next to nothing, and Bi's in Bi₂Se₃ by over half.", "The gradient at Pd is what is left of large parts that cancel. In our repeats of gradients over 0.3 × 10²¹ V/m² that passed our other checks, our DFT code's and VASP's sizes differed by over a quarter at 3 of 36 sites of Pd and 12 of 55 of Pt."], "values": {"sites": {"La1": {"Vzz_1e21_V_per_m2": -9.13, "asymmetry": 0.0, "isotope": "139La", "quadrupole_coupling_size_MHz": 45.5, "highest_NQR_line_MHz": 9.75}, "La2": {"Vzz_1e21_V_per_m2": -8.87, "asymmetry": 0.0, "isotope": "139La", "quadrupole_coupling_size_MHz": 44.2, "highest_NQR_line_MHz": 9.46}, "Rh1": {"Vzz_1e21_V_per_m2": 2.69, "asymmetry": 0.0}, "Rh2": {"Vzz_1e21_V_per_m2": 1.66, "asymmetry": 0.0}, "Rh3": {"Vzz_1e21_V_per_m2": 3.56, "asymmetry": 0.0}, "Pd": {"Vzz_1e21_V_per_m2": 2.25, "asymmetry": 0.0, "isotope": "105Pd", "quadrupole_coupling_size_MHz": 36.0, "highest_NQR_line_MHz": 10.8}, "In1": {"Vzz_1e21_V_per_m2": 14.3, "asymmetry": 0.0, "Vzz_axis": "along c", "isotope": "115In", "quadrupole_coupling_size_MHz": 267, "highest_NQR_line_MHz": 44.5}, "In2": {"Vzz_1e21_V_per_m2": 17.4, "asymmetry": 0.0, "Vzz_axis": "along c", "isotope": "115In", "quadrupole_coupling_size_MHz": 326, "highest_NQR_line_MHz": 54.3}}}, "structure": {"cell": {"a": 4.58, "c": 9.372}, "sites": [["La", "1a", 0, 0, 0], ["La", "1b", "1/3", "2/3", 0.4865], ["Rh", "1a", 0, 0, 0.3164], ["Rh", "1a", 0, 0, 0.6716], ["Rh", "1b", "1/3", "2/3", 0.1664], ["Pd", "1b", "1/3", "2/3", 0.819], ["In", "1c", "2/3", "1/3", 0.2414], ["In", "1c", "2/3", "1/3", 0.7349]], "relaxed_in": "r²SCAN", "starting_structure": "a calculated one from the Open Quantum Materials Database"}, "ground_state": {"method": "r²SCAN", "program": "our DFT code", "energy_above_hull_meV_per_atom": 58, "magnetic_order": "none"}, "notes_on_the_results": {"notes": ["By Löwdin's projections, In1's p orbital along the axis of Vzz holds 0.64 electrons, and the two across it 0.72 each on average; In2's p orbital along the axis of Vzz holds 0.60 electrons, and the two across it 0.75 each on average. These counts move charge from anions to cations, so they compare only between sites with like neighbours, and to about 0.03 electron. In our tests an imbalance of under 0.2 electron followed the gradient poorly.", "At La1, La2, Rh1, Rh2, Rh3 and Pd, a coarser mesh of k-points may change the gradient by up to a quarter, or by 0.04 × 10²¹ V/m² where it is small."]}, "run_times": {"this_property": ["Our DFT code, r²SCAN single point with electric field gradients, 2 runs (8 atoms): 18 s (1,344 k-points) and 32 s (2,916 k-points) on 16 vCPUs (AMD EPYC).", "Our DFT code, r²SCAN single point (8 atoms, 576 k-points): 42 s on 4 vCPUs (AMD EPYC).", "Together these used 16 vCPU-minutes."]}}